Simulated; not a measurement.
{"series": "Selective deposition: each inhibitor on Si(100)-(2×1), with one OH and one H on each dimer, and every OH on the same side of the row", "what_changes": "the inhibitor", "about": "These values are gathered from the members' own records, and the series may have further members that aren't given here. A pair of members is compared in the methods that have both. The methods disagree on it if two put it in opposite orders, each by more than any stated margin, and it's otherwise too close to tell if one is within that margin. Signs are counted likewise. A percentage is null where the mean size is within the margin. Agreement between methods doesn't show that they're right.", "quantities": [{"quantity": "the whole molecule's adsorption energy, in eV", "methods_and_checks": ["Plane-wave PAW DFT on slabs in the DFT code. Learned potentials proposed the structures, r²SCAN+rVV10 converged them, and any other method is a single point on those. Energies have no zero-point terms. The fastest of the searched reactions is taken for each member, by transition-state theory at 250 °C and 10 Pa, so its sort can change along the series. No rate can exceed the gas's collisions with a site. A star marks what is bound to the surface, and an amorphous face is one small patch, whose sites may not be typical. A product can fall back until its by-product leaves, or until a further step uses it up, which is assumed to take a second. An H atom that splits off an arriving molecule on a metal is assumed not to return. This method's transition states missed our check against measurements: r²SCAN+rVV10 put 18 of 19, mostly of small molecules on silicon and metals, lower against the gas than experiments do, and was off by 0.38 eV on average (76% of their mean size, or 3.7 decades in a rate at 250 °C), and rev-vdW-DF2 by 0.30 eV (59%). A second check judged r²SCAN+rVV10's mean errors by pass marks that we fixed beforehand. Its measurements are mostly of small molecules, and its desorptions mostly of weakly bound ones, near 200 K. The 55 free-energy barriers to desorption from metals were 22% off, mostly too high, which passes, but is no better than guessing one value for all (rev-vdW-DF2 was 30% off, mostly too low, and misses). Without Au and Ag r²SCAN+rVV10's error is 32%, which would miss. The 31 on bare oxides and graphite were 18% off, which passes (rev-vdW-DF2 was 29% off, and misses). The 20 prefactors of desorption were 1.5 decades off, mostly too high, which only just passes, but is no better than guessing one value for all. The 16 free-energy barriers to a first reaction on metals were 26% off, mostly too low, which misses (rev-vdW-DF2 was 26% off, mostly too low, and misses). The 14 free-energy barriers to a layer's decomposition on metals were 51% off, mostly too high, which misses, and is no better than guessing one value for all (rev-vdW-DF2 was 50% off, and misses). The worst was four times too high, in a perfect layer that left its fragments no free site, and 3 more layers gave no value. The 10 chances that a precursor reacts at a collision were 4.2 decades off, too high in 8, which misses, and is no better than guessing one value for all (rev-vdW-DF2 was 4.0 decades off, too high in 8, and misses). About half of those references are our estimates from the dose that saturates a face, whereas the calculation is for its best site. The 12 chances that H₂ or CH₄ reacts at a collision with a metal were 1.6 decades off, too high in 12, which passes (rev-vdW-DF2 was 1.0 decades off, too high in 10, and passes). The 43 full layers' densities were 27% off, which misses. On metals the outcome was right for 42 of 43 molecules that react on heating, and 18 of 27 that leave whole, which misses. Another 5 of its slowest cases hadn't ended. No rate was checked for a precursor of Mo, Ru or Hf, on a native oxide, or for any precursor on a layer. These are calculated steps on ideal slabs, and no forecast of whether or where a film grows, even where the methods agree. A rule that we built on such steps called 22 of 50 published cases of selective deposition rightly (44%), where always saying “no selectivity” gets 25."], "members": [{"member": "BuSH [butanethiol]", "r²SCAN+rVV10": -0.66, "rev-vdW-DF2": -0.65, "optB88-vdW": -0.78, "HSE06-D3(BJ)": -0.71, "ωB97M-V": -0.65}, {"member": "SiMe₃(NMe₂) [(dimethylamino)trimethylsilane]", "r²SCAN+rVV10": -0.81, "rev-vdW-DF2": -0.81, "optB88-vdW": -0.96, "HSE06-D3(BJ)": -0.84, "ωB97M-V": -0.78}, {"member": "aniline", "r²SCAN+rVV10": -0.77, "rev-vdW-DF2": -0.76, "optB88-vdW": -0.87, "HSE06-D3(BJ)": -0.84, "ωB97M-V": -0.78}], "agreement": {"margin": 0.03, "all methods": {"on_each_member's_sign": {"agree": 3, "disagree": 0}, "on_each_pair's_order": {"agree": 2, "disagree": 0, "too_close_to_tell": 1}}, "rev-vdW-DF2 against r²SCAN+rVV10": {"on_each_member's_sign": {"agree": 3, "disagree": 0}, "on_each_pair's_order": {"agree": 3, "disagree": 0}, "mean_difference": 0.00667, "mean_absolute_difference_as_percent_of_the_mean_size": 0.9, "mean_absolute_difference_in_changes_between_members_as_percent_of_their_mean_size": 6.7}, "optB88-vdW against r²SCAN+rVV10": {"on_each_member's_sign": {"agree": 3, "disagree": 0}, "on_each_pair's_order": {"agree": 3, "disagree": 0}, "mean_difference": -0.123, "mean_absolute_difference_as_percent_of_the_mean_size": 16.5, "mean_absolute_difference_in_changes_between_members_as_percent_of_their_mean_size": 33.3}, "HSE06-D3(BJ) against r²SCAN+rVV10": {"on_each_member's_sign": {"agree": 3, "disagree": 0}, "on_each_pair's_order": {"agree": 2, "disagree": 0, "too_close_to_tell": 1}, "mean_difference": -0.05, "mean_absolute_difference_as_percent_of_the_mean_size": 6.7, "mean_absolute_difference_in_changes_between_members_as_percent_of_their_mean_size": 26.7}, "ωB97M-V against r²SCAN+rVV10": {"on_each_member's_sign": {"agree": 3, "disagree": 0}, "on_each_pair's_order": {"agree": 2, "disagree": 0, "too_close_to_tell": 1}, "mean_difference": 0.01, "mean_absolute_difference_as_percent_of_the_mean_size": 2.2, "mean_absolute_difference_in_changes_between_members_as_percent_of_their_mean_size": 26.7}}}, {"quantity": "the energy of the fastest reaction's top, from the reactants, in eV", "methods_and_checks": ["Plane-wave PAW DFT on slabs in the DFT code. Learned potentials proposed the structures, r²SCAN+rVV10 converged them, and any other method is a single point on those. Energies have no zero-point terms. The fastest of the searched reactions is taken for each member, by transition-state theory at 250 °C and 10 Pa, so its sort can change along the series. No rate can exceed the gas's collisions with a site. A star marks what is bound to the surface, and an amorphous face is one small patch, whose sites may not be typical. A product can fall back until its by-product leaves, or until a further step uses it up, which is assumed to take a second. An H atom that splits off an arriving molecule on a metal is assumed not to return. This method's transition states missed our check against measurements: r²SCAN+rVV10 put 18 of 19, mostly of small molecules on silicon and metals, lower against the gas than experiments do, and was off by 0.38 eV on average (76% of their mean size, or 3.7 decades in a rate at 250 °C), and rev-vdW-DF2 by 0.30 eV (59%). A second check judged r²SCAN+rVV10's mean errors by pass marks that we fixed beforehand. Its measurements are mostly of small molecules, and its desorptions mostly of weakly bound ones, near 200 K. The 55 free-energy barriers to desorption from metals were 22% off, mostly too high, which passes, but is no better than guessing one value for all (rev-vdW-DF2 was 30% off, mostly too low, and misses). Without Au and Ag r²SCAN+rVV10's error is 32%, which would miss. The 31 on bare oxides and graphite were 18% off, which passes (rev-vdW-DF2 was 29% off, and misses). The 20 prefactors of desorption were 1.5 decades off, mostly too high, which only just passes, but is no better than guessing one value for all. The 16 free-energy barriers to a first reaction on metals were 26% off, mostly too low, which misses (rev-vdW-DF2 was 26% off, mostly too low, and misses). The 14 free-energy barriers to a layer's decomposition on metals were 51% off, mostly too high, which misses, and is no better than guessing one value for all (rev-vdW-DF2 was 50% off, and misses). The worst was four times too high, in a perfect layer that left its fragments no free site, and 3 more layers gave no value. The 10 chances that a precursor reacts at a collision were 4.2 decades off, too high in 8, which misses, and is no better than guessing one value for all (rev-vdW-DF2 was 4.0 decades off, too high in 8, and misses). About half of those references are our estimates from the dose that saturates a face, whereas the calculation is for its best site. The 12 chances that H₂ or CH₄ reacts at a collision with a metal were 1.6 decades off, too high in 12, which passes (rev-vdW-DF2 was 1.0 decades off, too high in 10, and passes). The 43 full layers' densities were 27% off, which misses. On metals the outcome was right for 42 of 43 molecules that react on heating, and 18 of 27 that leave whole, which misses. Another 5 of its slowest cases hadn't ended. No rate was checked for a precursor of Mo, Ru or Hf, on a native oxide, or for any precursor on a layer. These are calculated steps on ideal slabs, and no forecast of whether or where a film grows, even where the methods agree. A rule that we built on such steps called 22 of 50 published cases of selective deposition rightly (44%), where always saying “no selectivity” gets 25."], "members": [{"member": "BuSH [butanethiol]", "note": "OH* + BuSH → SBu* + H₂O.", "r²SCAN+rVV10": 0.42, "rev-vdW-DF2": 0.34, "optB88-vdW": 0.31, "HSE06-D3(BJ)": 0.33, "ωB97M-V": 0.5}, {"member": "SiMe₃(NMe₂) [(dimethylamino)trimethylsilane]", "note": "O–H* + SiMe₃(NMe₂) → O–SiMe₃* + HNMe₂.", "r²SCAN+rVV10": -0.28, "rev-vdW-DF2": -0.26, "optB88-vdW": -0.42, "HSE06-D3(BJ)": -0.25, "ωB97M-V": -0.29}, {"member": "aniline", "note": "aniline → NHPh* + H*, by N–H scission, opening one of the face's Si–Si bonds. One of its bonds parts where no saddle was located, so its saddle is that of another stage.", "r²SCAN+rVV10": 0.51, "rev-vdW-DF2": 0.51, "optB88-vdW": 0.4, "HSE06-D3(BJ)": 0.4, "ωB97M-V": 0.4}], "agreement": {"margin": 0.03, "all methods": {"on_each_member's_sign": {"agree": 3, "disagree": 0}, "on_each_pair's_order": {"agree": 2, "disagree": 1}}, "rev-vdW-DF2 against r²SCAN+rVV10": {"on_each_member's_sign": {"agree": 3, "disagree": 0}, "on_each_pair's_order": {"agree": 3, "disagree": 0}, "mean_difference": -0.02, "mean_absolute_difference_as_percent_of_the_mean_size": 8.3, "mean_absolute_difference_in_changes_between_members_as_percent_of_their_mean_size": 12.7}, "optB88-vdW against r²SCAN+rVV10": {"on_each_member's_sign": {"agree": 3, "disagree": 0}, "on_each_pair's_order": {"agree": 3, "disagree": 0}, "mean_difference": -0.12, "mean_absolute_difference_as_percent_of_the_mean_size": 29.8, "mean_absolute_difference_in_changes_between_members_as_percent_of_their_mean_size": 3.8}, "HSE06-D3(BJ) against r²SCAN+rVV10": {"on_each_member's_sign": {"agree": 3, "disagree": 0}, "on_each_pair's_order": {"agree": 3, "disagree": 0}, "mean_difference": -0.0567, "mean_absolute_difference_as_percent_of_the_mean_size": 19.0, "mean_absolute_difference_in_changes_between_members_as_percent_of_their_mean_size": 17.7}, "ωB97M-V against r²SCAN+rVV10": {"on_each_member's_sign": {"agree": 3, "disagree": 0}, "on_each_pair's_order": {"agree": 2, "disagree": 1}, "mean_difference": -0.0133, "mean_absolute_difference_as_percent_of_the_mean_size": 16.5, "mean_absolute_difference_in_changes_between_members_as_percent_of_their_mean_size": 24.1}}}, {"quantity": "the fastest reaction's barrier from the bound molecule, in eV", "methods_and_checks": ["Plane-wave PAW DFT on slabs in the DFT code. Learned potentials proposed the structures, r²SCAN+rVV10 converged them, and any other method is a single point on those. Energies have no zero-point terms. The fastest of the searched reactions is taken for each member, by transition-state theory at 250 °C and 10 Pa, so its sort can change along the series. No rate can exceed the gas's collisions with a site. A star marks what is bound to the surface, and an amorphous face is one small patch, whose sites may not be typical. A product can fall back until its by-product leaves, or until a further step uses it up, which is assumed to take a second. An H atom that splits off an arriving molecule on a metal is assumed not to return. This method's transition states missed our check against measurements: r²SCAN+rVV10 put 18 of 19, mostly of small molecules on silicon and metals, lower against the gas than experiments do, and was off by 0.38 eV on average (76% of their mean size, or 3.7 decades in a rate at 250 °C), and rev-vdW-DF2 by 0.30 eV (59%). A second check judged r²SCAN+rVV10's mean errors by pass marks that we fixed beforehand. Its measurements are mostly of small molecules, and its desorptions mostly of weakly bound ones, near 200 K. The 55 free-energy barriers to desorption from metals were 22% off, mostly too high, which passes, but is no better than guessing one value for all (rev-vdW-DF2 was 30% off, mostly too low, and misses). Without Au and Ag r²SCAN+rVV10's error is 32%, which would miss. The 31 on bare oxides and graphite were 18% off, which passes (rev-vdW-DF2 was 29% off, and misses). The 20 prefactors of desorption were 1.5 decades off, mostly too high, which only just passes, but is no better than guessing one value for all. The 16 free-energy barriers to a first reaction on metals were 26% off, mostly too low, which misses (rev-vdW-DF2 was 26% off, mostly too low, and misses). The 14 free-energy barriers to a layer's decomposition on metals were 51% off, mostly too high, which misses, and is no better than guessing one value for all (rev-vdW-DF2 was 50% off, and misses). The worst was four times too high, in a perfect layer that left its fragments no free site, and 3 more layers gave no value. The 10 chances that a precursor reacts at a collision were 4.2 decades off, too high in 8, which misses, and is no better than guessing one value for all (rev-vdW-DF2 was 4.0 decades off, too high in 8, and misses). About half of those references are our estimates from the dose that saturates a face, whereas the calculation is for its best site. The 12 chances that H₂ or CH₄ reacts at a collision with a metal were 1.6 decades off, too high in 12, which passes (rev-vdW-DF2 was 1.0 decades off, too high in 10, and passes). The 43 full layers' densities were 27% off, which misses. On metals the outcome was right for 42 of 43 molecules that react on heating, and 18 of 27 that leave whole, which misses. Another 5 of its slowest cases hadn't ended. No rate was checked for a precursor of Mo, Ru or Hf, on a native oxide, or for any precursor on a layer. These are calculated steps on ideal slabs, and no forecast of whether or where a film grows, even where the methods agree. A rule that we built on such steps called 22 of 50 published cases of selective deposition rightly (44%), where always saying “no selectivity” gets 25."], "members": [{"member": "BuSH [butanethiol]", "note": "OH* + BuSH → SBu* + H₂O.", "r²SCAN+rVV10": 1.07, "rev-vdW-DF2": 0.99, "optB88-vdW": 1.08, "HSE06-D3(BJ)": 1.04, "ωB97M-V": 1.15}, {"member": "SiMe₃(NMe₂) [(dimethylamino)trimethylsilane]", "note": "O–H* + SiMe₃(NMe₂) → O–SiMe₃* + HNMe₂.", "r²SCAN+rVV10": 0.54, "rev-vdW-DF2": 0.55, "optB88-vdW": 0.54, "HSE06-D3(BJ)": 0.6, "ωB97M-V": 0.49}, {"member": "aniline", "note": "aniline → NHPh* + H*, by N–H scission, opening one of the face's Si–Si bonds. One of its bonds parts where no saddle was located, so its saddle is that of another stage.", "r²SCAN+rVV10": 1.27, "rev-vdW-DF2": 1.27, "optB88-vdW": 1.27, "HSE06-D3(BJ)": 1.23, "ωB97M-V": 1.17}], "agreement": {"margin": 0.03, "all methods": {"on_each_member's_sign": {"agree": 3, "disagree": 0}, "on_each_pair's_order": {"agree": 2, "disagree": 0, "too_close_to_tell": 1}}, "rev-vdW-DF2 against r²SCAN+rVV10": {"on_each_member's_sign": {"agree": 3, "disagree": 0}, "on_each_pair's_order": {"agree": 3, "disagree": 0}, "mean_difference": -0.0233, "mean_absolute_difference_as_percent_of_the_mean_size": 3.1, "mean_absolute_difference_in_changes_between_members_as_percent_of_their_mean_size": 12.3}, "optB88-vdW against r²SCAN+rVV10": {"on_each_member's_sign": {"agree": 3, "disagree": 0}, "on_each_pair's_order": {"agree": 3, "disagree": 0}, "mean_difference": 0.00333, "mean_absolute_difference_as_percent_of_the_mean_size": 0.3, "mean_absolute_difference_in_changes_between_members_as_percent_of_their_mean_size": 1.4}, "HSE06-D3(BJ) against r²SCAN+rVV10": {"on_each_member's_sign": {"agree": 3, "disagree": 0}, "on_each_pair's_order": {"agree": 3, "disagree": 0}, "mean_difference": -0.00333, "mean_absolute_difference_as_percent_of_the_mean_size": 4.5, "mean_absolute_difference_in_changes_between_members_as_percent_of_their_mean_size": 13.7}, "ωB97M-V against r²SCAN+rVV10": {"on_each_member's_sign": {"agree": 3, "disagree": 0}, "on_each_pair's_order": {"agree": 2, "disagree": 0, "too_close_to_tell": 1}, "mean_difference": -0.0233, "mean_absolute_difference_as_percent_of_the_mean_size": 8.0, "mean_absolute_difference_in_changes_between_members_as_percent_of_their_mean_size": 24.7}}}, {"quantity": "the fastest reaction's effective free-energy barrier G at 250 °C and 10 Pa, in eV, such that its rate for a site is (kT/h) exp(−G/kT)", "methods_and_checks": ["Plane-wave PAW DFT on slabs in the DFT code. Learned potentials proposed the structures, r²SCAN+rVV10 converged them, and any other method is a single point on those. Energies have no zero-point terms. The fastest of the searched reactions is taken for each member, by transition-state theory at 250 °C and 10 Pa, so its sort can change along the series. No rate can exceed the gas's collisions with a site. A star marks what is bound to the surface, and an amorphous face is one small patch, whose sites may not be typical. A product can fall back until its by-product leaves, or until a further step uses it up, which is assumed to take a second. An H atom that splits off an arriving molecule on a metal is assumed not to return. This method's transition states missed our check against measurements: r²SCAN+rVV10 put 18 of 19, mostly of small molecules on silicon and metals, lower against the gas than experiments do, and was off by 0.38 eV on average (76% of their mean size, or 3.7 decades in a rate at 250 °C), and rev-vdW-DF2 by 0.30 eV (59%). A second check judged r²SCAN+rVV10's mean errors by pass marks that we fixed beforehand. Its measurements are mostly of small molecules, and its desorptions mostly of weakly bound ones, near 200 K. The 55 free-energy barriers to desorption from metals were 22% off, mostly too high, which passes, but is no better than guessing one value for all (rev-vdW-DF2 was 30% off, mostly too low, and misses). Without Au and Ag r²SCAN+rVV10's error is 32%, which would miss. The 31 on bare oxides and graphite were 18% off, which passes (rev-vdW-DF2 was 29% off, and misses). The 20 prefactors of desorption were 1.5 decades off, mostly too high, which only just passes, but is no better than guessing one value for all. The 16 free-energy barriers to a first reaction on metals were 26% off, mostly too low, which misses (rev-vdW-DF2 was 26% off, mostly too low, and misses). The 14 free-energy barriers to a layer's decomposition on metals were 51% off, mostly too high, which misses, and is no better than guessing one value for all (rev-vdW-DF2 was 50% off, and misses). The worst was four times too high, in a perfect layer that left its fragments no free site, and 3 more layers gave no value. The 10 chances that a precursor reacts at a collision were 4.2 decades off, too high in 8, which misses, and is no better than guessing one value for all (rev-vdW-DF2 was 4.0 decades off, too high in 8, and misses). About half of those references are our estimates from the dose that saturates a face, whereas the calculation is for its best site. The 12 chances that H₂ or CH₄ reacts at a collision with a metal were 1.6 decades off, too high in 12, which passes (rev-vdW-DF2 was 1.0 decades off, too high in 10, and passes). The 43 full layers' densities were 27% off, which misses. On metals the outcome was right for 42 of 43 molecules that react on heating, and 18 of 27 that leave whole, which misses. Another 5 of its slowest cases hadn't ended. No rate was checked for a precursor of Mo, Ru or Hf, on a native oxide, or for any precursor on a layer. These are calculated steps on ideal slabs, and no forecast of whether or where a film grows, even where the methods agree. A rule that we built on such steps called 22 of 50 published cases of selective deposition rightly (44%), where always saying “no selectivity” gets 25."], "members": [{"member": "BuSH [butanethiol]", "note": "OH* + BuSH → SBu* + H₂O. In r²SCAN+rVV10 that rate is 10^-6.7 s⁻¹.", "r²SCAN+rVV10": 2.05, "rev-vdW-DF2": 1.97, "optB88-vdW": 1.94, "HSE06-D3(BJ)": 1.96, "ωB97M-V": 2.13}, {"member": "SiMe₃(NMe₂) [(dimethylamino)trimethylsilane]", "note": "O–H* + SiMe₃(NMe₂) → O–SiMe₃* + HNMe₂. In r²SCAN+rVV10 that rate is 10^-1.1 s⁻¹.", "r²SCAN+rVV10": 1.47, "rev-vdW-DF2": 1.49, "optB88-vdW": 1.33, "HSE06-D3(BJ)": 1.5, "ωB97M-V": 1.46}, {"member": "aniline", "note": "aniline → NHPh* + H*, by N–H scission, opening one of the face's Si–Si bonds. One of its bonds parts where no saddle was located, so its saddle is that of another stage. In r²SCAN+rVV10 that rate is 10^-6.4 s⁻¹.", "r²SCAN+rVV10": 2.01, "rev-vdW-DF2": 2.06, "optB88-vdW": 1.91, "HSE06-D3(BJ)": 1.96, "ωB97M-V": 1.9}], "agreement": {"margin": 0.05, "all methods": {"on_each_member's_sign": {"agree": 3, "disagree": 0}, "on_each_pair's_order": {"agree": 2, "disagree": 1}}, "rev-vdW-DF2 against r²SCAN+rVV10": {"on_each_member's_sign": {"agree": 3, "disagree": 0}, "on_each_pair's_order": {"agree": 2, "disagree": 0, "too_close_to_tell": 1}, "mean_difference": -0.00333, "mean_absolute_difference_as_percent_of_the_mean_size": 2.7, "mean_absolute_difference_in_changes_between_members_as_percent_of_their_mean_size": 22.4}, "optB88-vdW against r²SCAN+rVV10": {"on_each_member's_sign": {"agree": 3, "disagree": 0}, "on_each_pair's_order": {"agree": 2, "disagree": 0, "too_close_to_tell": 1}, "mean_difference": -0.117, "mean_absolute_difference_as_percent_of_the_mean_size": 6.3, "mean_absolute_difference_in_changes_between_members_as_percent_of_their_mean_size": 6.9}, "HSE06-D3(BJ) against r²SCAN+rVV10": {"on_each_member's_sign": {"agree": 3, "disagree": 0}, "on_each_pair's_order": {"agree": 2, "disagree": 0, "too_close_to_tell": 1}, "mean_difference": -0.0367, "mean_absolute_difference_as_percent_of_the_mean_size": 3.1, "mean_absolute_difference_in_changes_between_members_as_percent_of_their_mean_size": 20.7}, "ωB97M-V against r²SCAN+rVV10": {"on_each_member's_sign": {"agree": 3, "disagree": 0}, "on_each_pair's_order": {"agree": 2, "disagree": 0, "too_close_to_tell": 1}, "mean_difference": -0.0133, "mean_absolute_difference_as_percent_of_the_mean_size": 3.6, "mean_absolute_difference_in_changes_between_members_as_percent_of_their_mean_size": 32.8}}}]}